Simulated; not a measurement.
{"step": "Ir(C2H4)2(acac)* → Ir(C2H4)2* + acac*", "covered_by": "O*, 12 in the cell, or 7.4 a nm²", "abbreviations": {"acac": "acetylacetonate, C5H7O2"}, "face": "Ir(111)", "about": "Part of a network of reactions for the thermal atomic layer deposition of Ir on itself. The slab was cut from the crystal at rev-vdW-DF2's lattice (a = 3.859 Å), and is 11.1 Å thick, with its lowest 67% of atoms held. In rev-vdW-DF2's tests of this slab with Cl, CO and an adatom, a finer k-mesh than the energies' moved an energy of adsorption by up to 0.02 eV (1.0%), a wider cell (where the site was the same) by 0.05 eV (2.3%), and more held layers by 0.06 eV (2.9%), where the percentages are of those energies' mean size.", "method": "Plane-wave PAW DFT in our DFT code. rev-vdW-DF2 made the structures and vibrations, from starts that learned potentials proposed, and r²SCAN+rVV10, optB88-vdW and RPBE are single points on those structures. optB88-vdW is close kin to rev-vdW-DF2, so their agreement shows little. RPBE has no dispersion, so it binds large fragments too weakly, to the slab and to each other. A star marks what is adsorbed. Energies are electronic, with no zero-point energy unless they say so. PET-MAD ran with D3 dispersion. The slab is Ir150, with its lowest 100 atoms held, in a cell of 1.61 nm² by 30 Å, with a dipole correction. Its k-mesh is 2×2 shifted for structures and 3×3 shifted for energies, which are extrapolated from a Gaussian smearing of 0.2 eV. Each energy had a search for lower electronic states. rev-vdW-DF2's also tested for a magnet, and the other methods have spin only where it found one. In a bond or a structure the slab's atoms are marked (s) and the layer's (l), and z is from the slab's highest atom under the layer alone. Atoms count as bonded within 1.22 times the sum of their covalent radii plus 0.1 Å, and hollows of different stacking aren't told apart. Wavenumbers are with the slab held still, so by the reduced mass the stretch of a bond to one of its atoms is too low, by up to about half where that atom is much the lighter. The layer is held still too, so the stretch of a heavy atom's bond to one of its light atoms can be several times too low. The layer's copies are spectators, and whatever the equation names is added to them. Every structure has that same count, which stay whole on the slab but are arranged anew, and its energy is taken against the layer alone, as its own search arranged it, which needn't be the lowest way. What is added can squeeze the spectators into the rest of a small cell, which can cost more than on a wide face at this coverage. Only a metal atom that is added, bare or in a complex, may bond to spectators, and not if one of its ligands is their like. Any other bond to one counts as another species, and so as another step. Whether such a layer would form, or last at a process's temperature, isn't tested here. Each reactant and product is at its lowest found, in a cell of its own with the whole layer. But Ir(C2H4)2(acac)* was sought by landing the free molecule, so a lower form may lie behind a barrier. A path may pass through such a form, and the values still count from the given one.", "the_layer_alone_in_rev-vdW-DF2": {"copies_by_their_bonds": {"O to 3 Ir": 12}}, "search": "The learned potential PET-MAD began 32 scans, tried tops in 160 further arrangements of the spectators, and refined the lowest. DFT tried 2 of its lowest paths, and a lower one may exist. Moves between sites, of the spectators too, are taken to be faster than the step.", "known_errors": ["Against 15 barriers of small molecules on Ru, Rh, Ir and NiAl, derived from measurements (three are those of functionals that match molecular beams, one of them RPBE), the mean absolute error was 0.41 eV (46% of the mean size) in rev-vdW-DF2, 0.50 (55%) in r²SCAN+rVV10, 0.35 (39%) in optB88-vdW and 0.16 (18%) in RPBE. On average rev-vdW-DF2 put the 7 from the gas 0.56 eV (77%) too low, the 5 splittings on the surface 0.29 eV (31%) too low and the 3 recombinations 0.28 eV (22%) too high. In rev-vdW-DF2, 29 differences between them of over 0.2 eV (0.87 on average) were 58% off, and 86% had the right sign. So rev-vdW-DF2 missed our pass mark (0.2 eV and 25%, with differences under 50% off and 85% right in sign). RPBE met it. Trends between faces are barely tested. No measured case had a halogen, a precursor or a large ligand, or was on Mo or a silicide.", "In all 26 whole reactions that were checked against tabulated enthalpies (of metal halides, carbonyls and RuO₄), all four methods put the way from the gaseous precursor to the film too far uphill, by a mean 1.6 to 1.9 eV a molecule (47% to 57% of the mean size). Their spread doesn't show this error, and how it's shared among the steps is unknown.", "That check is of clean faces. Among spectators only two values were checked, water's binding among O on Ru and CO's barrier to burning among O on Rh (with 0.44 of a layer, against the measured 0.5), and the mean absolute error was 0.18 eV (20% of the mean size) in rev-vdW-DF2, 0.33 (37%) in r²SCAN+rVV10, 0.18 (21%) in optB88-vdW and 0.27 (30%) in RPBE. These are too few for a pass.", "A lower arrangement may exist. A fragment that is no step's reactant has seldom had such a start.", "Of 161 random states and tops on covered faces, a search twice as long from another seed found one lower by over 0.1 eV for 29 (18%), by 1.12 eV at most, and only a higher one for 25. It found one for 1 of the 2 that had none.", "In 14 random cases with no spin in the narrower cells, VASP's r²SCAN+rVV10 gave the saddles' heights over their two ends within 0.008 eV of this program's on average (1.0% of their mean size), and 0.04 eV at worst."], "outcome": "The top is a saddle that was converged on DFT's forces, with a negative curvature along its mode. DFT relaxations from its two sides gave the structures before and after it. Those could stop at 0.05 eV/Å, so either may be a shelf and no true minimum.", "top_above_the_reactants_eV": {"covered": {"r²SCAN+rVV10": 1.1, "optB88-vdW": 0.96, "RPBE": 0.64}, "clean": {"rev-vdW-DF2": 0.44, "r²SCAN+rVV10": 0.47, "optB88-vdW": 0.46, "RPBE": 0.32}}, "top_above_the_free_molecule_eV": {"covered": {"r²SCAN+rVV10": -1.2, "optB88-vdW": -0.7, "RPBE": 2.3, "signs": "differ, but only by RPBE's"}, "clean": {"rev-vdW-DF2": -2.04, "r²SCAN+rVV10": -2.59, "optB88-vdW": -2.02, "RPBE": 0.65}}, "rise_of_the_top_from_the_clean_face_eV": {"r²SCAN+rVV10": 1.39, "optB88-vdW": 1.32, "RPBE": 1.66, "signs": "agree"}, "entrance": "PET-MAD pressed the molecule through the layer onto the slab and lifted it off in several ways, and DFT relaxed only the highest point of the lowest one or two, with the height of its centre held and springs that keep its bonds from stretching far, which can raise it. A point whose layer then moved by over 0.8 Å is passed over, so the easiest way in may be lower. It lay 2.5 Å from the slab, and at -1.01 eV against the free molecule in rev-vdW-DF2. So no clear barrier over the gas was seen, but the potential may hide one further in.", "rates": {"about": "By transition-state theory, at kT/h over the highest in free energy of the top and the two sides, with no tunnelling, diffusion or count of equivalent paths. Where two fragments meet, a constant is per site, and is to be multiplied by both coverages. The adsorbate's atoms vibrate harmonically on a rigid slab, with imaginary modes and those under 50 cm⁻¹ raised to that, which understates the entropy of what is loosely bound. They leave out the layer's own vibrations and the entropy of its arrangements. The products apart have no energy here, so no rise to them is counted.", "°C": [200, 300, 400], "forward": {"rev-vdW-DF2_zero_point_change_to_the_top_eV": -0.09, "rev-vdW-DF2_prefactor_over_the_top_at_300_°C_per_s": "1.2e+15", "log10_rate_constant_per_s": {"rev-vdW-DF2": [4.9, 6.8, 8.2], "r²SCAN+rVV10": [4.2, 6.2, 7.7], "optB88-vdW": [5.6, 7.4, 8.6], "RPBE": [9.1, 10.3, 11.1], "range": [4.9, 4.1, 3.4], "range_without_RPBE": [1.4, 1.2, 0.9]}}, "from_the_gas": {"about": "Of an ideal gas that is trapped at every collision, and then either leaves or takes this step, on 15 sites a nm². It assumes a free way to where the path begins, which may be a ready hole in the layer, so the real chance may be orders of magnitude lower.", "collisions_per_site_and_s_at_10_Pa": [4300.0, 3900.0, 3600.0], "log10_chance_per_collision_if_the_way_in_is_free": {"rev-vdW-DF2": [-0.2, -0.8, -1.4], "r²SCAN+rVV10": [0.0, 0.0, 0.0], "optB88-vdW": [0.0, -0.2, -0.7], "RPBE": [-30.7, -26.3, -23.1], "range": [30.7, 26.3, 23.1], "range_without_RPBE": [0.2, 0.8, 1.4]}}}, "in_rev-vdW-DF2": {"apart": {"Ir(C2H4)2(acac)*": "Ir to 2 Ir; C to 1 Ir (×2); O to 1 Ir"}, "along_the_path": {"before": {"eV_against_the_top_on_the_structures_mesh": -0.86, "parting_Ir1–O27_Å": 2.18, "bonded": "Ir to 3 Ir; C to 1 Ir (×2); O to 1 Ir"}, "top": {"eV_against_the_top_on_the_structures_mesh": 0.0, "parting_Ir1–O27_Å": 2.79, "bonded": "Ir to 3 Ir; O to 1 Ir; C to 1 Ir"}, "after": {"eV_against_the_top_on_the_structures_mesh": -0.47, "parting_Ir1–O27_Å": 3.94, "bonded": "Ir to 3 Ir; O to 1 Ir; C to 1 Ir"}}, "at_the_top": {"bonds_to_the_slab_Å": {"Ir1–Ir(s)": [2.65, 2.74, 2.8], "O19–Ir(s)": [2.16], "C20–Ir(s)": [2.17]}, "own_bonds_Å": {"Ir1–C2": 2.15, "Ir1–C5": 2.15, "C2–C5": 1.41, "Ir1–C8": 2.17, "Ir1–C11": 2.19, "C8–C11": 1.41, "C14–C18": 1.5, "C18–O19": 1.27, "C18–C20": 1.48, "C20–C22": 1.52, "C22–C23": 1.51, "C22–O27": 1.23}, "bader_charge_e": 0.32, "bader_charges_e": {"Ir1": 0.42, "C2": -0.09, "C5": -0.07, "C8": -0.07, "C11": -0.08, "C14": 0.0, "C18": 0.79, "O19": -1.06, "C20": -0.14, "C22": 0.94, "C23": -0.0, "O27": -1.11}, "work_function_eV": {"the_layer_alone": 6.26, "with_it": 4.97}, "wavenumbers_cm-1": "77i 38 49 55 63 85 97 114 116 121 130 142 148 155 165 205 247 256 274 288 354 365 400 436 450 462 477 540 604 645 678 711 800 801 805 867 872 898 933 951 962 967 978 990 993 994 1065 1114 1166 1175 1184 1196 1215 1281 1330 1333 1386 1402 1406 1414 1418 1420 1458 1473 1484 1612 2919 2943 2986 2994 3014 3024 3026 3032 3049 3050 3056 3108 3109 3128 3137", "to_the_nearest_spectators_Å": ["H6–O(l) 2.28", "H21–O(l) 2.41", "H26–O(l) 2.58"], "structure_Å": "Ir1 0.00 0.00 2.20; C2 -0.37 -1.09 4.01; H3 0.31 -0.84 4.83; H4 -1.43 -0.96 4.24; C5 0.03 -1.99 3.01; H6 -0.72 -2.61 2.52; H7 1.04 -2.40 2.99; C8 1.75 0.66 3.31; H9 2.09 -0.15 3.96; H10 2.52 1.05 2.65; C11 0.65 1.47 3.68; H12 0.53 2.45 3.23; H13 0.12 1.32 4.63; C14 -5.02 -1.40 3.42; H15 -6.06 -1.09 3.26; H16 -4.93 -2.49 3.37; H17 -4.72 -1.05 4.43; C18 -4.11 -0.75 2.42; O19 -3.09 -1.40 2.03; C20 -4.29 0.69 2.11; H21 -5.31 1.01 2.35; C22 -3.35 1.52 2.95; C23 -3.86 2.87 3.39; H24 -4.24 2.76 4.42; H25 -4.68 3.24 2.76; H26 -3.04 3.59 3.41; O27 -2.28 1.10 3.38; Ir(s) 0.06 -1.26 -0.13; Ir(s) -1.29 1.00 0.00; Ir(s) 1.45 0.98 0.01; Ir(s) -2.68 -1.30 -0.09; Ir(s) -4.04 1.04 -0.02; O(l) -0.05 -4.36 1.23; O(l) -6.68 2.66 1.24; O(l) -2.69 4.99 1.26"}}, "notes": ["In RPBE the reactant lies above the free molecule at this structure, so barriers and rates from that state mean little there."], "doubts": ["Some of these results are doubtful; see the notes after them."], "notes_on_the_results": {"doubts": ["On PET-MAD 23 of 112 starts of Ir(C2H4)2(acac)* on the clean face broke up, so it may split as it lands. Its state is only the lowest that stayed whole."]}, "run_times": ["a search for a fragment's layers with the learned potential PET-MAD (179 atoms): 2,130 s on 16 vCPUs (AMD EPYC).", "anneals by molecular dynamics, and relaxations with a learned potential, and not DFT (162 atoms): 146 s on one shared H100.", "relaxations with a learned potential, and not DFT (162 atoms): 1 s on one shared H100.", "rev-vdW-DF2 relaxation of a slab in our DFT code, 4 runs (162 atoms): 179 to 242 s each on 16 vCPUs (AMD EPYC).", "a run of our DFT code that needed more memory, 3 runs (162 to 189 atoms): 199 to 470 s each on 16 vCPUs (AMD EPYC, Intel Xeon).", "rev-vdW-DF2 single point on a slab in our DFT code, with a search for lower electronic states, 3 runs (162 to 189 atoms): 805 to 1,369 s each on 32 vCPUs (AMD EPYC, Intel Xeon).", "a search for a fragment's poses with the learned potential PET-MAD (177 atoms): 3,212 s on 16 vCPUs (AMD EPYC).", "a search for a step's saddles with the learned potential PET-MAD, 2 runs (177 to 189 atoms): 5,552 to 7,586 s each on 16 vCPUs (AMD EPYC, Intel Xeon).", "a search for a fragment's poses among spectators with the learned potential PET-MAD (189 atoms): 2,689 s on 16 vCPUs (Intel Xeon).", "rev-vdW-DF2 search for a saddle and its ends in our DFT code, with the learned potential PET-MAD choosing the steps (189 atoms): 7,841 s on 16 vCPUs (AMD EPYC).", "r²SCAN+rVV10 single point on a slab in our DFT code, with a search for lower electronic states, 2 runs (162 to 189 atoms): 582 to 1,055 s each on 16 vCPUs (AMD EPYC, Intel Xeon).", "optB88-vdW single point on a slab in our DFT code, with a search for lower electronic states, 2 runs (162 to 189 atoms): 315 to 335 s each on 16 vCPUs (AMD EPYC, Intel Xeon).", "RPBE single point on a slab in our DFT code, with a search for lower electronic states, 2 runs (162 to 189 atoms): 204 to 233 s each on 16 vCPUs (AMD EPYC, Intel Xeon).", "rev-vdW-DF2 single point on a slab in our DFT code, with a search for lower electronic states (162 atoms): 308 s on 16 vCPUs (Intel Xeon).", "rev-vdW-DF2 force constants of an adsorbate by finite differences in our DFT code, 5 runs (189 atoms): 1,599 to 3,007 s each on 16 vCPUs (AMD EPYC, Intel Xeon)."]}